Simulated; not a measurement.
{"formula": "AlV4S8", "space_group": "F-43m", "property": "relaxed structure and ground state", "method": {"name": "revPBE", "program": "dft", "in_general": "The crystal is relaxed with density functional theory in a plane-wave PAW code, using revPBE, a GGA functional, with spin. DFT starts from a learned potential's guess (PET-MAD or PET-OMat) where that lies near the starting structure, and from the starting structure too where the guess goes far. A few collinear magnetic orders are tried wherever a moment survives, and the relaxation keeps the starting symmetry unless such an order lowers it. All this is at 0 K, for perfectly ordered crystals, without zero-point energy, spin–orbit coupling, a Hubbard U or long-range dispersion forces.", "caveats": ["The ground state's runs didn't search the filling of the open d or f shell, so a state of lower energy, perhaps with a gap, may have been missed."]}, "values": {"volume_Å3_per_atom": 18.1, "density_g_per_cm3": 3.44, "formation_energy_eV_per_atom": -0.925, "band_gap_eV": 0.0, "magnetic_order": "ferromagnetic", "net_spin_moment_μB_per_formula_unit": 5.0, "largest_atomic_spin_moment_μB": 1.09}, "structure": {"cell": {"a": 9.801}, "sites": [["Al", "4a", 0, 0, 0], ["V", "16e", 0.3942, 0.3942, 0.3942], ["S", "16e", 0.135, 0.135, 0.135], ["S", "16e", 0.6278, 0.6278, 0.6278]], "relaxed_in": "revPBE", "starting_structure": "a calculated one from the Materials Project", "before_relaxation": {"space_group": "F-43m", "cell": {"a": 9.713}, "sites": [["Al", "4a", 0, 0, 0], ["V", "16e", 0.3944, 0.3944, 0.3944], ["S", "16e", 0.1354, 0.1354, 0.1354], ["S", "16e", 0.6293, 0.6293, 0.6293]]}}, "notes_on_the_results": {"notes": ["Relaxed AlV₄S₈: space group F-43m, 13 atoms in the primitive cell, 18.10 Å³ per atom, 3.44 g/cm³", "Neighbours: Al has 4 S at 2.29 Å [AlS₄ tetrahedron]. V has 6 S (3 at 2.31 and 3 at 2.57 Å) and 3 V at 2.93 Å [VS₆ octahedron, uneven bonds, angles 77 to 100°]. S1 has 1 Al at 2.29 Å and 3 V at 2.57 Å. S2 has 3 V at 2.31 Å.", "Formation energy: −0.925 eV per atom, from fcc Al (space group Fm-3m), bcc V (space group Im-3m) and orthorhombic S₈ (space group Fddd).", "Magnetism: ferromagnetic, with a net moment of 5.00 μB per formula unit (μ₀M = 0.248 T). The moments within atomic spheres, whose radii are about 0.4 of each atom's shortest bond and so grow with it, are V 1.09, S1 −0.04, S2 −0.05 μB.", "This is the lowest state found from six collinear starts. On the structure relaxed from parallel spins, rougher runs with fewer k-points give the states these energies in meV per V, by the share of V–V pairs that are opposed: parallel, 0; none at 2.93 Å, 2/3 at 4.00 Å and 2/3 at 6.03 Å, +13.6; 2/3 at 2.93 Å, 2/3 at 4.00 Å and 2/3 at 6.03 Å (0.5 to 0.9 μB on V), +41; 2/3 at 2.93 Å, none at 4.00 Å and 2/3 at 6.03 Å (0.8 μB on V), +42. With each relaxed and with the full k-points, the best other state lies 11.8 meV per V higher. The list leaves out further states, from +43 up.", "The V ions lie on a symmetry axis with their d level partly filled, and no run started from a Jahn–Teller distortion that alternates from ion to ion. So revPBE could have missed a gap that needs such a distortion, or an order of the orbitals or charges.", "Band gap (revPBE): none, so it is a metal. The density of states at the Fermi level, averaged over about 0.1 eV, is 0.29 per eV per atom. Its spin polarisation is 100%, in favour of the minority spin. It is a half-metal: the majority spin has a gap of 0.89 eV, with the Fermi level 0.29 eV above the gap's lower edge."]}, "run_times": {"this_calculation": ["revPBE single point, 6 runs (13 atoms): from 8 s (4×4×4 k-mesh, spin-polarised) to 24 s (7×7×7 k-mesh, spin-polarised) on 4 vCPUs, summing to 80 s.", "revPBE single point, 5 runs (spin-polarised): from 9 s to 32 s (both of those: 26 atoms, 108 k-points, light settings) on 16 vCPUs, summing to 1.8 min.", "revPBE relaxation, 3 runs (spin-polarised): from 10 s to 74 s (both of those: 13 atoms, 6×6×6 k-mesh, 6 steps) on 16 vCPUs, summing to 1.7 min.", "revPBE relaxation (13 atoms, 6×6×6 k-mesh, 5 steps): 13 s on 4 vCPUs (AMD EPYC).", "revPBE single point (13 atoms, 5×5×5 k-mesh, spin-polarised, light settings): 44 s on 4 vCPUs (Intel Xeon).", "revPBE single point (13 atoms, 5×5×5 k-mesh, spin-polarised, light settings): 30 s on 16 vCPUs (Intel Xeon).", "revPBE single point with band energies (13 atoms, 432 k-points, bands at 45 k-points, spin-polarised): 23 s on 16 vCPUs (Intel Xeon).", "revPBE single point with band energies (13 atoms, 432 k-points, bands at 32 k-points, spin-polarised): 20 s on 4 vCPUs (AMD EPYC).", "Together these used 80 vCPU-minutes."]}}